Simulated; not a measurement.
{"formula": "TlSnF7", "space_group": "P2_1/c", "property": "orbital make-up of the electronic states", "method": {"name": "r²SCAN, with Löwdin's projections of the states", "program": "our DFT code", "known_error": "In our tests on 61 crystals, our DFT code and VASP agreed within 0.05 eV on a centre and 1 point on a share nine times in ten, but another choice of orbitals often changes a share by 10 to 60% of itself, and typically moves a centre by 0.1 eV, or by 0.3 for an early metal's d and 0.7 for a metal's p."}, "notes": ["Our DFT code projects the states on free atoms' orbitals, made orthogonal by Löwdin's method, and our own script averages over energy, so counts and shares are approximate.", "A shell's centre is the mean energy of the middle 80% of its filled states, over all its element's atoms, and its marks are the means around their 10% and 90% points. Its count includes its share of the bonds, so a formally empty shell has one too.", "What a shell has below the lowest energy that is counted, as in the 2s bands of N, O and F, is left out, so its count can be short.", "Energies are from the valence-band top, and states are counted down to −12 eV, or −17 for Tl 6s and Sn 5s. A shell may have gaps between its marks, so its centre is a mean and needn't be a level. Weight in a distant band can pull a mark far out, and the centre too.", "The shares of the highest filled and the lowest empty state are means over any states that are degenerate with them. Those within 0.3 eV can differ, since a flatter band nearby can outweigh that state.", "The rest of the states lies in shells that aren't named, such as most elements' outer s, or in no orbital, as between the atoms.", "These states are calculated without spin–orbit coupling, which would split Sn 5p and Tl 6p.", "The remaining notes are on the crystal's structure and ground state.", "The gap of a halide in r²SCAN is typically 25 to 35% too narrow, by our tests."], "structure": {"cell": {"a": 8.75, "b": 5.446, "c": 11.926, "beta": 117.52}, "sites": [["Tl", "4e", 0.1855, 0.24, 0.2644], ["Sn", "4e", 0.271, 0.7391, 0.0428], ["F", "4e", 0.0183, 0.7441, 0.9505], ["F", "4e", 0.0394, 0.6051, 0.7297], ["F", "4e", 0.2646, 0.5463, 0.1819], ["F", "4e", 0.2642, 0.0755, 0.4574], ["F", "4e", 0.2827, 0.0315, 0.1436], ["F", "4e", 0.2922, 0.5618, 0.4137], ["F", "4e", 0.4764, 0.2071, 0.3666]], "relaxed_in": "r²SCAN", "starting_structure": "a calculated one from the Materials Project"}, "values": {"filled_shells": {"Tl 6s": {"electrons_per_atom": 0.6, "centre_eV": -4.56, "lower_mark_eV": -5.9, "upper_mark_eV": -2.4}, "Tl 6p": {"electrons_per_atom": 0.5, "centre_eV": -2.48, "lower_mark_eV": -4.0, "upper_mark_eV": -1.3}, "Sn 5s": {"electrons_per_atom": 0.5, "centre_eV": -5.3, "lower_mark_eV": -6.7, "upper_mark_eV": -4.0}, "Sn 5p": {"electrons_per_atom": 0.7, "centre_eV": -2.8, "lower_mark_eV": -4.1, "upper_mark_eV": -1.5}, "F 2p": {"electrons_per_atom": 5.6, "centre_eV": -1.26, "lower_mark_eV": -3.8, "upper_mark_eV": -0.2}}, "shares_within_0.3_eV_of_the_valence_band_top_percent": {"F 2p": 98, "the rest": 1}, "shares_within_0.3_eV_of_the_conduction_band_bottom_percent": {"Tl 6s": 54, "F 2p": 17, "Sn 5s": 16, "Sn 5p": 1, "Tl 6p": 1, "the rest": 12}, "shares_of_the_highest_filled_state_percent": {"F 2p": 99, "the rest": 1}, "shares_of_the_lowest_empty_state_percent": {"Tl 6s": 55, "Sn 5s": 17, "F 2p": 15, "the rest": 12}}, "ground_state": {"method": "r²SCAN", "program": "our DFT code", "energy_above_hull_meV_per_atom": 0, "magnetic_order": "none"}, "run_times": {"this_property": ["Our DFT code, r²SCAN single point with density of states (36 atoms, 45 k-points, 420-point k-mesh for the density of states): 89 s on 16 vCPUs (AMD EPYC)."]}}